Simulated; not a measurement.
{"formula": "Ba2Zn2Ga3", "space_group": "C2/m", "property": "electric field gradients and quadrupole couplings", "method": {"name": "r²SCAN", "program": "dft", "known_error": "In our tests on 74 crystals, 83 quadrupole couplings of various elements lay typically 10% from the measured ones, and within 25% four times in five, though small ones can be far off."}, "notes": ["The gradients are for atoms at rest. Vzz is the tensor's principal value of largest size. A coupling is the size of eQVzz/h, for the isotope's tabulated quadrupole moment Q (Stone, IAEA, INDC(NDS)-0833, 2021). A site's number counts its element's sites in the structure's order."], "caution": "Some of these results are doubtful; see the notes after them.", "values": {"sites": {"Ba": {"Vzz_1e21_V_per_m2": -6.95, "asymmetry": 0.81, "isotope": "137Ba", "quadrupole_coupling_size_MHz": 39.7, "highest_NQR_line_MHz": 21.9}, "Zn": {"Vzz_1e21_V_per_m2": 5.34, "asymmetry": 0.77, "isotope": "67Zn", "quadrupole_coupling_size_MHz": 15.8, "highest_NQR_line_MHz": 4.33}, "Ga1": {"Vzz_1e21_V_per_m2": 4.97, "asymmetry": 0.78, "Vzz_axis": "along a", "isotope": "69Ga", "quadrupole_coupling_size_MHz": 20.5, "highest_NQR_line_MHz": 11.2}, "Ga2": {"Vzz_1e21_V_per_m2": 3.1, "asymmetry": 0.1, "Vzz_axis": "towards a neighbouring Ga", "isotope": "69Ga", "quadrupole_coupling_size_MHz": 12.8, "highest_NQR_line_MHz": 6.43}}}, "structure": {"cell": {"a": 12.691, "b": 4.32, "c": 6.932, "beta": 99.44}, "sites": [["Ba", "4i", 0.3263, 0, 0.2738], ["Zn", "4i", 0.4127, 0, 0.8124], ["Ga", "2a", 0, 0, 0], ["Ga", "4i", 0.0658, 0, 0.3727]], "relaxed_in": "r²SCAN", "starting_structure": "a calculated one from the Alexandria database"}, "ground_state": {"method": "r²SCAN", "program": "dft", "energy_above_hull_meV_per_atom": 87, "magnetic_order": "none"}, "notes_on_the_results": {"notes": ["By Löwdin's projections, Ga1's p orbital along the axis of Vzz holds 0.88 electrons, and the two across it 0.93 each on average; Ga2's p orbital along the axis of Vzz holds 0.76 electrons, and the two across it 0.86 each on average. These counts move charge from anions to cations, so they compare only between sites with like neighbours, and to about 0.03 electron. In our tests an imbalance of under 0.2 electron followed the gradient poorly.", "At Ba and Zn, a coarser mesh of k-points may change the gradient by up to a quarter, or by 0.04 × 10²¹ V/m² where it is small.", "Where the asymmetry is near 1, Vzz's sign and axis say little."]}, "run_times": {"this_property": ["r²SCAN single point with electric field gradients, 2 runs (7 atoms): 19 s (1,050 k-points) and 22 s (2,304 k-points) on 16 vCPUs (AMD EPYC).", "r²SCAN single point (7 atoms, 560 k-points): 14 s on 16 vCPUs (AMD EPYC).", "Together these used 15 vCPU-minutes."]}}